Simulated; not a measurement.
{"formula": "LiBaHgF6", "space_group": "P312", "property": "orbital make-up of the electronic states", "method": {"name": "r²SCAN, with Löwdin's projections of the states", "program": "our DFT code", "known_error": "In our tests on 61 crystals, our DFT code and VASP agreed within 0.05 eV on a centre and 1 point on a share nine times in ten, but another choice of orbitals often changes a share by 10 to 60% of itself, and typically moves a centre by 0.1 eV, or by 0.3 for an early metal's d and 0.7 for a metal's p."}, "notes": ["Our DFT code projects the states on free atoms' orbitals, made orthogonal by Löwdin's method, and our own script averages over energy, so counts and shares are approximate.", "A shell's centre is the mean energy of the middle 80% of its filled states, over all its element's atoms, and its marks are the means around their 10% and 90% points. Its count includes its share of the bonds, so a formally empty shell has one too.", "What a shell has below the lowest energy that is counted, as in the 2s bands of N, O and F, is left out, so its count can be short.", "Energies are from the Fermi level, and states are counted down to −12 eV, or −17 for Ba 5p and Hg 5d. A shell may have gaps between its marks, so its centre is a mean and needn't be a level. Weight in a distant band can pull a mark far out, and the centre too.", "Densities of states are of both spins, and are converged to about 5%, except beside narrow peaks and in dips. Those at the Fermi level are averaged over about 0.1 eV, so beside a steep edge they take in its tail.", "The rest of the states lies in shells that aren't named, such as most elements' outer s, or in no orbital, as between the atoms. Most metals' empty p shells aren't projected on, so their neighbours' counts and shares take in part of that weight.", "The empty d shell of Ba is projected on for the shares, and not for the counts.", "The d shell of Ba is wide enough to take in part of the neighbours' states, so its weight at the Fermi level can be too high.", "These states are calculated without spin–orbit coupling, which would split Ba 5p and Hg 5d.", "The remaining notes are on the crystal's structure and ground state.", "Without a U, r²SCAN can turn an insulating oxide or halide with moments into a metal.", "r²SCAN can give a metal moments that are too large, or that the real one lacks, and can choose the wrong order."], "caution": "The crystal's structure or ground state is in some doubt; see the notes after the results.", "structure": {"cell": {"a": 5.489, "c": 5.642}, "sites": [["Li", "1a", 0, 0, 0], ["Ba", "1d", "1/3", "2/3", 0.5], ["Hg", "1e", "2/3", "1/3", 0], ["F", "6l", 0.3137, 0.0305, 0.7874]], "relaxed_in": "r²SCAN", "starting_structure": "a calculated one from the Alexandria database"}, "values": {"filled_shells": {"Ba 5p": {"electrons_per_atom": 5.9, "centre_eV": -9.75, "lower_mark_eV": -9.8, "upper_mark_eV": -8.6}, "Hg 5d": {"electrons_per_atom": 9.6, "centre_eV": -5.0, "lower_mark_eV": -6.1, "upper_mark_eV": -1.3}, "F 2p": {"electrons_per_atom": 5.7, "centre_eV": -2.44, "lower_mark_eV": -4.5, "upper_mark_eV": -1.4}}, "states_at_the_fermi_level_per_eV_per_atom": 0.79, "mean_states_per_eV_per_atom_in_ranges_from_the_fermi_level": {"−1.5 to 0 eV": 0.23, "−0.3 to 0 eV": 0.41, "0 to 0.3 eV": 0.33, "0 to 1.5 eV": 0.067}, "shares_at_the_fermi_level_percent": {"F 2p": 68, "Hg 5d": 29, "Ba 5d": 1, "the rest": 2}, "states_at_the_fermi_level_per_eV_per_atom_of_its_element": {"Ba 5d": 0.064, "Hg 5d": 2.07, "F 2p": 0.81}}, "ground_state": {"method": "r²SCAN", "program": "our DFT code", "energy_above_hull_meV_per_atom": 76, "magnetic_order": "ferromagnetic", "kind_of_order_is_decided_in_this_method": false}, "notes_on_the_results": {"notes": ["Within 1.5 eV of the Fermi level the density of states, per eV and atom and averaged over about 0.1 eV, is highest (0.87) at −0.65 eV. It stays above half of that from −0.78 to −0.53 eV. Within 1.5 eV of the Fermi level it is lowest (0.000) at the upper end of that range.", "The remaining notes are on the crystal's structure and ground state.", "The magnetic order is undecided, since the lowest states are too close to rank with confidence.", "The Hg ions lie on a symmetry axis and, by a rough count from the net moment, may have their d level partly filled. Uniform strains that split it led to no clearly lower state, but no run started from a Jahn–Teller distortion that alternates from ion to ion. So r²SCAN could have missed a gap that needs such a distortion, or an order of the orbitals or charges."]}, "run_times": {"this_property": ["Our DFT code, r²SCAN single point with density of states, 2 runs (9 atoms, 448 k-points, 2,352-point k-mesh for the density of states, spin-polarised): 57 to 90 s each on 16 vCPUs (Intel Xeon).", "Of these, the runs added for the analysis of the shells (methods run: r²SCAN) used 15 vCPU-minutes.", "Of these, the runs added for the analysis of the Fermi level (methods run: r²SCAN) used 24 vCPU-minutes.", "A calculation may also rest on runs that weren't added for it."]}}